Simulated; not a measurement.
{"formula": "LaInO3", "space_group": "Pnma", "property": "relaxed structure and ground state", "method": {"name": "LDA", "program": "dft", "in_general": "The crystal is relaxed with density functional theory in a plane-wave PAW code, using LDA, the local density approximation, with spin. DFT starts from a learned potential's guess (PET-MAD or PET-OMat) where that lies near the starting structure, and from the starting structure too where the guess goes far. A few collinear magnetic orders are tried wherever a moment survives, and the relaxation keeps the starting symmetry unless such an order lowers it. All this is at 0 K, for perfectly ordered crystals, without zero-point energy, spin–orbit coupling, a Hubbard U or long-range dispersion forces.", "caveats": ["Its PAW files were made for PBE, and in tests two programs' LDA formation energies typically differed by 0.01 eV per atom, and by 0.02 in oxides."]}, "structure": {"cell": {"a": 5.895, "b": 8.124, "c": 5.651}, "sites": [["La", "4c", 0.0574, 0.25, 0.4827], ["In", "4a", 0, 0, 0], ["O", "4c", 0.4536, 0.25, 0.616], ["O", "8d", 0.198, 0.5612, 0.695]], "relaxed_in": "LDA", "starting_structure": "a measured one from the Crystallography Open Database", "before_relaxation": {"space_group": "Pnma", "cell": {"a": 5.94, "b": 8.216, "c": 5.723}, "sites": [["La", "4c", 0.0551, 0.25, 0.4831], ["In", "4a", 0, 0, 0], ["O", "4c", 0.471, 0.25, 0.615], ["O", "8d", 0.209, 0.5623, 0.692]]}}, "values": {"volume_Å3_per_atom": 13.53, "density_g_per_cm3": 7.4, "formation_energy_eV_per_atom": -2.82, "band_gap_eV": 3.02, "least_direct_gap_eV": 3.02, "magnetic_order": "none"}, "measured": ["Measured at 295 K: a = 5.940 Å, b = 8.216 Å and c = 5.723 Å (Park et al., Acta Crystallographica C, 2003; COD 2013696). The relaxed volume is 3.1% smaller. In the measured cell, the relaxed fractional coordinates put every atom within 0.11 Å of its measured place."], "notes_on_the_results": {"notes": ["Relaxed LaInO₃: space group Pnma, 20 atoms in the primitive cell, 13.53 Å³ per atom, 7.40 g/cm³", "Neighbours: La has 8 O at 2.35 to 2.92 Å [1 more O at 3.44 Å]. In has 6 O (2 at 2.14 and 4 at 2.15 Å) [InO₆ octahedron]. O1 has 2 In at 2.15 Å and 2 La at 2.35 and 2.45 Å. O2 has 2 In at 2.14 and 2.15 Å (144° apart) and 3 La (1 at 2.37, 1 at 2.66 and 1 at 2.92 Å). The shortest La–In distance is 3.31 Å and La–La 3.95 Å.", "Formation energy: −2.820 eV per atom, from double hcp La (space group P6_3/mmc), tetragonal In (space group I4/mmm) and O₂ molecules.", "Magnetism: no moments survive from a start with parallel spins.", "Band gap (LDA): 3.02 eV, direct, at Γ."]}, "run_times": {"this_calculation": ["LDA single point, 2 runs (20 atoms): 13 s (150 k-points) and 20 s (36 k-points, spin-polarised) on 4 vCPUs.", "LDA relaxation (20 atoms, 36 k-points, 5 steps): 19 s on 4 vCPUs (Intel Xeon).", "LDA single point with band energies (20 atoms, 36 k-points, bands at 72 k-points): 7 s on 16 vCPUs (AMD EPYC).", "LDA single point with band energies (20 atoms, 36 k-points, bands at 4 k-points): 6 s on 4 vCPUs (AMD EPYC).", "Together these used 5.7 vCPU-minutes."]}}